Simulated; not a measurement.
{"formula": "CoGeS", "space_group": "P2_1/c", "property": "spin–orbit splittings at the band edges", "method": {"name": "r²SCAN with spin–orbit coupling", "program": "dft", "known_error": "In our tests on 11 semiconductors with no atom heavier than tellurium, r²SCAN's split-off energies were typically 5% under the measured ones (in Carrier and Wei, arXiv:cond-mat/0403409), while its gaps are usually too narrow, and its spin splittings have had only one test against measurement (Sakano et al., arXiv:1205.3005)."}, "notes": ["The bands, and so the gap, were made self-consistent with spin–orbit coupling, with no atom moved.", "The crystal has an inversion, which with time reversal keeps every level twofold, so no band's spins are split.", "Coordinates of k are in the reciprocal axes of the conventional cell."], "caution": "The crystal's structure or ground state is in some doubt; see the notes after the results.", "values": {"r²SCAN_gap_without_the_coupling_eV": 0.22, "r²SCAN_gap_with_the_coupling_eV": 0.21, "valence_top_at": "zone-boundary point k = (0.5, 0.5, −0.5)", "conduction_bottom_at": "near k = (0.1, 0.01, 0.08)", "valence_spin_splitting_meV": 0, "valence_spin_splitting_coefficient_α_eV_Å": 0, "conduction_spin_splitting_meV": 0, "conduction_spin_splitting_coefficient_α_eV_Å": 0}, "structure": {"cell": {"a": 5.699, "b": 5.673, "c": 5.723, "beta": 112.07}, "sites": [["Co", "4e", 0.2082, 0.0106, 0.1983], ["Ge", "4e", 0.3555, 0.6344, 0.1257], ["S", "4e", 0.1534, 0.1296, 0.8191]], "relaxed_in": "r²SCAN", "starting_structure": "a calculated one from the Alexandria database"}, "ground_state": {"method": "r²SCAN", "program": "dft", "energy_above_hull_meV_per_atom": 22, "magnetic_order": "none"}, "notes_on_the_results": {"notes": ["Without the coupling, neither edge is a threefold level that lies clear of the other bands, so no split-off energy is given.", "The remaining notes are on the crystal's structure and ground state.", "Learned potentials relaxed some other structures of this formula and put them higher, and DFT didn't calculate them, so one may still be lower.", "In r²SCAN, a gap as narrow as this crystal's is often half the real one, or less."]}, "run_times": {"this_property": ["r²SCAN+SOC single point with band energies (12 atoms, 96 k-points, with a search for the band edges over many further k-points): 21 s on 16 vCPUs (AMD EPYC)."]}}